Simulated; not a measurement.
{"formula": "C2H5N3NaO4PS", "space_group": "P-1", "property": "infrared spectrum", "method": {"name": "r²SCAN+rVV10, from the harmonic vibrations at Γ and the Born charges, with the response to a field in r²SCAN", "program": "dft", "known_error": "In our tests of r²SCAN on 200 measured infrared and Raman lines of 41 crystals, half of the frequencies were within 1.6% and nine in ten within 7%, soft ones worst, but no intensity was compared with a measurement."}, "notes": ["By symmetry, the optical modes are 51Ag, seen in Raman spectra alone; and 48Au, seen in infrared spectra alone.", "Only a few kinds of bond are examined in naming a mode's motion, so it may also stretch others.", "The lines are at their harmonic, transverse frequencies. Stability away from Γ wasn't calculated. Intensities are areas, averaged over directions and for a mole of the formula as it's written. A relative one has the largest as 100, and is null where symmetry forbids the line. Only the main shares of the kinetic energy are given.", "Harmonic stretches of bonds to H lie several per cent above the real ones.", "The remaining notes are on the crystal's structure and ground state.", "The gap in r²SCAN+rVV10 is typically 20 to 30% too narrow, by our tests."], "caution": "Some of these results are doubtful; see the notes after them.", "values": {"infrared_active_lines": 48, "strongest_line_cm-1": 3016, "its_intensity_km_per_mol": 3042, "total_intensity_km_per_mol": 17733, "highest_polar_longitudinal_frequency_cm-1": 3594, "lines": [{"frequency_cm-1": 49, "symmetry": "Ag", "relative_intensity": null, "raman_active": true, "kinetic_energy": "O 25%, S 24%"}, {"frequency_cm-1": 65, "symmetry": "Ag", "relative_intensity": null, "raman_active": true, "kinetic_energy": "S 44%, O 17%"}, {"frequency_cm-1": 79, "symmetry": "Au", "relative_intensity": 0, "raman_active": false, "kinetic_energy": "O 38%, S 35%"}, {"frequency_cm-1": 94, "symmetry": "Ag", "relative_intensity": null, "raman_active": true, "kinetic_energy": "O 38%, N 22%"}, {"frequency_cm-1": 98, "symmetry": "Au", "relative_intensity": 0, "raman_active": false, "kinetic_energy": "O 35%, S 29%"}, {"frequency_cm-1": 99, "symmetry": "Ag", "relative_intensity": null, "raman_active": true, "kinetic_energy": "O 37%, Na 30%"}, {"frequency_cm-1": 104, "symmetry": "Au", "relative_intensity": 1, "raman_active": false, "kinetic_energy": "Na 45%, O 19%, N 16%"}, {"frequency_cm-1": 111, "symmetry": "Ag", "relative_intensity": null, "raman_active": true, "kinetic_energy": "O 31%, N 27%"}, {"frequency_cm-1": 121, "symmetry": "Au", "relative_intensity": 0, "raman_active": false, "kinetic_energy": "O 56%, Na 18%"}, {"frequency_cm-1": 122, "symmetry": "Ag", "relative_intensity": null, "raman_active": true, "kinetic_energy": "S 35%, Na 30%, O 23%"}, {"frequency_cm-1": 126, "symmetry": "Au", "relative_intensity": 1, "raman_active": false, "kinetic_energy": "Na 41%, O 23%, N 17%"}, {"frequency_cm-1": 135, "symmetry": "Ag", "relative_intensity": null, "raman_active": true, "kinetic_energy": "O 42%, N 22%, Na 19%"}, {"frequency_cm-1": 136, "symmetry": "Au", "relative_intensity": 0, "raman_active": false, "kinetic_energy": "O 35%, S 34%, N 21%"}, {"frequency_cm-1": 143, "symmetry": "Ag", "relative_intensity": null, "raman_active": true, "kinetic_energy": "Na 34%, O 28%"}, {"frequency_cm-1": 150, "symmetry": "Au", "relative_intensity": 0, "raman_active": false, "kinetic_energy": "O 57%"}, {"frequency_cm-1": 154, "symmetry": "Ag", "relative_intensity": null, "raman_active": true, "kinetic_energy": "O 36%, N 22%, S 15%"}, {"frequency_cm-1": 169, "symmetry": "Ag", "relative_intensity": null, "raman_active": true, "kinetic_energy": "O 35%, Na 27%, N 17%"}, {"frequency_cm-1": 174, "symmetry": "Ag", "relative_intensity": null, "raman_active": true, "kinetic_energy": "O 47%, Na 21%, N 16%"}, {"frequency_cm-1": 177, "symmetry": "Au", "relative_intensity": 2, "raman_active": false, "kinetic_energy": "Na 46%, O 22%, N 18%"}, {"frequency_cm-1": 199, "symmetry": "Au", "relative_intensity": 0, "raman_active": false, "kinetic_energy": "O 48%, Na 24%, N 17%"}, {"frequency_cm-1": 201, "symmetry": "Ag", "relative_intensity": null, "raman_active": true, "kinetic_energy": "O 40%, Na 27%"}, {"frequency_cm-1": 211, "symmetry": "Ag", "relative_intensity": null, "raman_active": true, "kinetic_energy": "O 60%, N 24%", "motion": "bends C₂H₃PO₃N₃ groups"}, {"frequency_cm-1": 213, "symmetry": "Au", "relative_intensity": 2, "raman_active": false, "kinetic_energy": "O 47%, Na 29%, N 17%"}, {"frequency_cm-1": 222, "symmetry": "Au", "relative_intensity": 1, "raman_active": false, "kinetic_energy": "O 47%, N 22%"}, {"frequency_cm-1": 223, "symmetry": "Ag", "relative_intensity": null, "raman_active": true, "kinetic_energy": "O 73%", "motion": "shifts H₂O groups"}, {"frequency_cm-1": 232, "symmetry": "Au", "relative_intensity": 0, "raman_active": false, "kinetic_energy": "O 48%, N 24%"}, {"frequency_cm-1": 237, "symmetry": "Ag", "relative_intensity": null, "raman_active": true, "kinetic_energy": "N 39%, O 30%, S 15%"}, {"frequency_cm-1": 285, "symmetry": "Ag", "relative_intensity": null, "raman_active": true, "kinetic_energy": "O 55%, Na 19%"}, {"frequency_cm-1": 286, "symmetry": "Au", "relative_intensity": 1, "raman_active": false, "kinetic_energy": "O 43%, S 29%"}, {"frequency_cm-1": 298, "symmetry": "Au", "relative_intensity": 0, "raman_active": false, "kinetic_energy": "O 64%", "motion": "shifts H₂O groups"}, {"frequency_cm-1": 318, "symmetry": "Ag", "relative_intensity": null, "raman_active": true, "kinetic_energy": "O 51%, N 16%, S 16%"}, {"frequency_cm-1": 383, "symmetry": "Ag", "relative_intensity": null, "raman_active": true, "kinetic_energy": "O 48%, N 31%", "motion": "bends C₂H₃PO₃N₃ groups"}, {"frequency_cm-1": 383, "symmetry": "Au", "relative_intensity": 2, "raman_active": false, "kinetic_energy": "O 51%, N 30%", "motion": "bends C₂H₃PO₃N₃ groups"}, {"frequency_cm-1": 409, "symmetry": "Ag", "relative_intensity": null, "raman_active": true, "kinetic_energy": "O 52%, N 37%", "motion": "bends C₂H₃PO₃N₃ groups"}, {"frequency_cm-1": 421, "symmetry": "Au", "relative_intensity": 7, "raman_active": false, "kinetic_energy": "O 51%, N 32%", "motion": "bends C₂H₃PO₃N₃ groups"}, {"frequency_cm-1": 443, "symmetry": "Ag", "relative_intensity": null, "raman_active": true, "kinetic_energy": "O 53%, N 20%, S 15%", "motion": "bends C₂H₃PO₃N₃ groups"}, {"frequency_cm-1": 446, "symmetry": "Au", "relative_intensity": 1, "raman_active": false, "kinetic_energy": "P 25%, N 23%, O 22%", "motion": "bends C₂H₃PO₃N₃ groups"}, {"frequency_cm-1": 454, "symmetry": "Ag", "relative_intensity": null, "raman_active": true, "kinetic_energy": "O 38%, P 24%", "motion": "bends C₂H₃PO₃N₃ groups"}, {"frequency_cm-1": 460, "symmetry": "Au", "relative_intensity": 4, "raman_active": false, "kinetic_energy": "O 68%, N 18%", "motion": "bends C₂H₃PO₃N₃ groups"}, {"frequency_cm-1": 473, "symmetry": "Ag", "relative_intensity": null, "raman_active": true, "kinetic_energy": "O 31%, P 31%, N 19%", "motion": "bends C₂H₃PO₃N₃ groups"}, {"frequency_cm-1": 477, "symmetry": "Au", "relative_intensity": 5, "raman_active": false, "kinetic_energy": "O 34%, P 27%, N 19%", "motion": "bends C₂H₃PO₃N₃ groups"}, {"frequency_cm-1": 562, "symmetry": "Ag", "relative_intensity": null, "raman_active": true, "kinetic_energy": "N 33%, O 30%, C 18%", "motion": "bends C₂H₃PO₃N₃ groups"}, {"frequency_cm-1": 582, "symmetry": "Ag", "relative_intensity": null, "raman_active": true, "kinetic_energy": "H 89%", "motion": "turns H₂O groups"}, {"frequency_cm-1": 585, "symmetry": "Au", "relative_intensity": 2, "raman_active": false, "kinetic_energy": "N 32%, O 31%, C 17%", "motion": "bends C₂H₃PO₃N₃ groups"}, {"frequency_cm-1": 598, "symmetry": "Au", "relative_intensity": 0, "raman_active": false, "kinetic_energy": "O 39%, C 18%, N 16%"}, {"frequency_cm-1": 603, "symmetry": "Ag", "relative_intensity": null, "raman_active": true, "kinetic_energy": "O 41%, C 19%, H 15%"}, {"frequency_cm-1": 608, "symmetry": "Ag", "relative_intensity": null, "raman_active": true, "kinetic_energy": "H 80%", "motion": "turns H₂O groups"}, {"frequency_cm-1": 612, "symmetry": "Au", "relative_intensity": 0, "raman_active": false, "kinetic_energy": "H 80%", "motion": "turns H₂O groups"}, {"frequency_cm-1": 631, "symmetry": "Au", "relative_intensity": 6, "raman_active": false, "kinetic_energy": "H 93%", "motion": "turns H₂O groups"}, {"frequency_cm-1": 703, "symmetry": "Au", "relative_intensity": 22, "raman_active": false, "kinetic_energy": "P 54%, S 21%", "motion": "stretches P–S"}, {"frequency_cm-1": 717, "symmetry": "Ag", "relative_intensity": null, "raman_active": true, "kinetic_energy": "C 32%, P 29%", "motion": "bends C₂H₃PO₃N₃ groups"}, {"frequency_cm-1": 732, "symmetry": "Au", "relative_intensity": 2, "raman_active": false, "kinetic_energy": "C 62%, H 25%", "motion": "bends C₂H₃PO₃N₃ groups"}, {"frequency_cm-1": 740, "symmetry": "Ag", "relative_intensity": null, "raman_active": true, "kinetic_energy": "C 34%, P 29%, H 17%", "motion": "bends C₂H₃PO₃N₃ groups"}, {"frequency_cm-1": 750, "symmetry": "Au", "relative_intensity": 1, "raman_active": false, "kinetic_energy": "C 72%, N 16%", "motion": "bends C₂H₃PO₃N₃ groups"}, {"frequency_cm-1": 758, "symmetry": "Ag", "relative_intensity": null, "raman_active": true, "kinetic_energy": "H 84%", "motion": "turns H₂O groups"}, {"frequency_cm-1": 763, "symmetry": "Ag", "relative_intensity": null, "raman_active": true, "kinetic_energy": "C 72%, N 15%", "motion": "bends C₂H₃PO₃N₃ groups"}, {"frequency_cm-1": 766, "symmetry": "Au", "relative_intensity": 4, "raman_active": false, "kinetic_energy": "H 75%", "motion": "turns H₂O groups"}, {"frequency_cm-1": 773, "symmetry": "Ag", "relative_intensity": null, "raman_active": true, "kinetic_energy": "H 71%", "motion": "bends C₂H₃PO₃N₃ groups"}, {"frequency_cm-1": 812, "symmetry": "Au", "relative_intensity": 5, "raman_active": false, "kinetic_energy": "H 71%", "motion": "bends C₂H₃PO₃N₃ groups"}, {"frequency_cm-1": 847, "symmetry": "Ag", "relative_intensity": null, "raman_active": true, "kinetic_energy": "H 84%", "motion": "bends C₂H₃PO₃N₃ groups"}, {"frequency_cm-1": 880, "symmetry": "Au", "relative_intensity": 4, "raman_active": false, "kinetic_energy": "H 78%, N 16%", "motion": "bends C₂H₃PO₃N₃ groups"}, {"frequency_cm-1": 880, "symmetry": "Ag", "relative_intensity": null, "raman_active": true, "kinetic_energy": "H 52%, N 39%", "motion": "bends C₂H₃PO₃N₃ groups"}, {"frequency_cm-1": 894, "symmetry": "Au", "relative_intensity": 6, "raman_active": false, "kinetic_energy": "H 70%, N 22%", "motion": "bends C₂H₃PO₃N₃ groups"}, {"frequency_cm-1": 905, "symmetry": "Ag", "relative_intensity": null, "raman_active": true, "kinetic_energy": "N 66%", "motion": "stretches P–N antisymmetrically"}, {"frequency_cm-1": 910, "symmetry": "Au", "relative_intensity": 5, "raman_active": false, "kinetic_energy": "N 42%, H 38%"}, {"frequency_cm-1": 918, "symmetry": "Ag", "relative_intensity": null, "raman_active": true, "kinetic_energy": "H 60%, N 30%", "motion": "bends C₂H₃PO₃N₃ groups"}, {"frequency_cm-1": 924, "symmetry": "Au", "relative_intensity": 0, "raman_active": false, "kinetic_energy": "N 60%, H 25%", "motion": "bends C₂H₃PO₃N₃ groups"}, {"frequency_cm-1": 1009, "symmetry": "Au", "relative_intensity": 8, "raman_active": false, "kinetic_energy": "N 72%, H 16%", "motion": "stretches C–N symmetrically"}, {"frequency_cm-1": 1019, "symmetry": "Ag", "relative_intensity": null, "raman_active": true, "kinetic_energy": "N 70%, H 15%", "motion": "stretches C–N symmetrically"}, {"frequency_cm-1": 1096, "symmetry": "Au", "relative_intensity": 21, "raman_active": false, "kinetic_energy": "O 57%, P 33%", "motion": "stretches P–O"}, {"frequency_cm-1": 1106, "symmetry": "Ag", "relative_intensity": null, "raman_active": true, "kinetic_energy": "O 58%, P 35%", "motion": "stretches P–O"}, {"frequency_cm-1": 1117, "symmetry": "Au", "relative_intensity": 5, "raman_active": false, "kinetic_energy": "N 55%, H 21%, O 17%", "motion": "stretches C–N"}, {"frequency_cm-1": 1129, "symmetry": "Ag", "relative_intensity": null, "raman_active": true, "kinetic_energy": "N 60%, H 19%, O 16%", "motion": "stretches C–N"}, {"frequency_cm-1": 1341, "symmetry": "Au", "relative_intensity": 25, "raman_active": false, "kinetic_energy": "C 54%, N 31%", "motion": "stretches C–N antisymmetrically"}, {"frequency_cm-1": 1344, "symmetry": "Ag", "relative_intensity": null, "raman_active": true, "kinetic_energy": "C 54%, N 36%", "motion": "stretches C–N antisymmetrically"}, {"frequency_cm-1": 1429, "symmetry": "Au", "relative_intensity": 1, "raman_active": false, "kinetic_energy": "H 63%", "motion": "bends C₂H₃PO₃N₃ groups"}, {"frequency_cm-1": 1468, "symmetry": "Ag", "relative_intensity": null, "raman_active": true, "kinetic_energy": "H 56%, C 18%", "motion": "bends C₂H₃PO₃N₃ groups"}, {"frequency_cm-1": 1470, "symmetry": "Au", "relative_intensity": 15, "raman_active": false, "kinetic_energy": "H 38%, N 25%, C 23%"}, {"frequency_cm-1": 1474, "symmetry": "Ag", "relative_intensity": null, "raman_active": true, "kinetic_energy": "C 35%, N 28%, H 25%", "motion": "stretches C–N"}, {"frequency_cm-1": 1491, "symmetry": "Au", "relative_intensity": 5, "raman_active": false, "kinetic_energy": "H 57%, C 31%", "motion": "bends C₂H₃PO₃N₃ groups"}, {"frequency_cm-1": 1500, "symmetry": "Au", "relative_intensity": 15, "raman_active": false, "kinetic_energy": "H 40%, C 33%, N 18%"}, {"frequency_cm-1": 1509, "symmetry": "Ag", "relative_intensity": null, "raman_active": true, "kinetic_energy": "H 44%, C 40%"}, {"frequency_cm-1": 1521, "symmetry": "Ag", "relative_intensity": null, "raman_active": true, "kinetic_energy": "H 61%, C 21%", "motion": "bends C₂H₃PO₃N₃ groups"}, {"frequency_cm-1": 1644, "symmetry": "Au", "relative_intensity": 9, "raman_active": false, "kinetic_energy": "H 92%", "motion": "bends H₂O groups"}, {"frequency_cm-1": 1653, "symmetry": "Ag", "relative_intensity": null, "raman_active": true, "kinetic_energy": "C 61%, O 20%", "motion": "stretches C–O"}, {"frequency_cm-1": 1696, "symmetry": "Au", "relative_intensity": 45, "raman_active": false, "kinetic_energy": "C 64%, O 22%", "motion": "stretches C–O"}, {"frequency_cm-1": 1701, "symmetry": "Ag", "relative_intensity": null, "raman_active": true, "kinetic_energy": "H 67%, C 20%"}, {"frequency_cm-1": 1706, "symmetry": "Ag", "relative_intensity": null, "raman_active": true, "kinetic_energy": "H 70%, C 18%"}, {"frequency_cm-1": 1719, "symmetry": "Au", "relative_intensity": 35, "raman_active": false, "kinetic_energy": "C 47%, H 30%"}, {"frequency_cm-1": 3016, "symmetry": "Au", "relative_intensity": 100, "raman_active": false, "kinetic_energy": "H 92%", "motion": "stretches N–H"}, {"frequency_cm-1": 3028, "symmetry": "Ag", "relative_intensity": null, "raman_active": true, "kinetic_energy": "H 92%", "motion": "stretches N–H"}, {"frequency_cm-1": 3083, "symmetry": "Ag", "relative_intensity": null, "raman_active": true, "kinetic_energy": "H 91%", "motion": "stretches N–H"}, {"frequency_cm-1": 3123, "symmetry": "Au", "relative_intensity": 98, "raman_active": false, "kinetic_energy": "H 92%", "motion": "stretches N–H"}, {"frequency_cm-1": 3163, "symmetry": "Ag", "relative_intensity": null, "raman_active": true, "kinetic_energy": "H 92%", "motion": "stretches N–H"}, {"frequency_cm-1": 3201, "symmetry": "Au", "relative_intensity": 36, "raman_active": false, "kinetic_energy": "H 92%", "motion": "stretches N–H"}, {"frequency_cm-1": 3369, "symmetry": "Ag", "relative_intensity": null, "raman_active": true, "kinetic_energy": "H 94%", "motion": "stretches O–H"}, {"frequency_cm-1": 3393, "symmetry": "Au", "relative_intensity": 43, "raman_active": false, "kinetic_energy": "H 95%", "motion": "stretches O–H"}, {"frequency_cm-1": 3564, "symmetry": "Ag", "relative_intensity": null, "raman_active": true, "kinetic_energy": "H 94%", "motion": "stretches O–H"}, {"frequency_cm-1": 3579, "symmetry": "Au", "relative_intensity": 34, "raman_active": false, "kinetic_energy": "H 94%", "motion": "stretches O–H"}]}, "structure": {"cell": {"a": 5.771, "b": 6.635, "c": 10.362, "alpha": 91.76, "beta": 94.12, "gamma": 107.23}, "sites": [["Na", "2i", -0.0342, 0.3417, 0.2796], ["C", "2i", 0.2488, 1.0104, 0.1498], ["C", "2i", 0.3127, 0.7114, 0.0247], ["P", "2i", 0.4953, 0.2196, 0.7264], ["O", "2i", 0.166, 0.1625, 0.1424], ["O", "2i", 0.2614, 0.6064, 0.9197], ["O", "2i", 0.3641, 0.6558, 0.6004], ["O", "2i", 0.3238, 0.607, 0.3376], ["N", "2i", 0.1907, 0.8553, 0.0511], ["N", "2i", 0.4001, 0.9896, 0.2497], ["N", "2i", 0.4889, 0.6985, 0.1146], ["H", "2i", 0.0561, 0.8583, 0.9803], ["H", "2i", 0.3426, 0.6522, 0.5052], ["H", "2i", 0.4209, 0.4102, 0.9057], ["H", "2i", 0.4557, 0.5564, 0.6184], ["H", "2i", 0.5368, 0.8826, 0.6832], ["S", "2i", 0.1667, 0.1235, 0.6432]], "relaxed_in": "r²SCAN+rVV10", "starting_structure": "a calculated one from the Materials Project"}, "ground_state": {"method": "r²SCAN+rVV10", "program": "dft", "energy_above_hull_meV_per_atom": 99, "magnetic_order": "none"}, "notes_on_the_results": {"notes": ["The second strongest line, at 3123 cm⁻¹, is 98% as strong as the strongest, so a small error could make them change places.", "The Born charges, as means over directions and each element's atoms, are 1.21 for Na, 1.99 for C, 3.00 for P, −1.46 for O, −1.51 for N, 0.64 for H and −1.00 for S. A line's dipole needn't follow from the mean Born charges, since their principal values run from 0.45 to 3.14 for C, from 1.95 to 4.28 for P, from −2.84 to −0.58 for O, from −2.80 to −0.40 for N, from 0.11 to 1.60 for H and from −1.69 to −0.58 for S.", "The remaining notes are on the crystal's structure and ground state.", "The crystal's relaxation moved far from the starting structure."]}, "run_times": {"this_property": ["r²SCAN+rVV10 finite-difference Γ-point phonons with their ground state (34 atoms, 24 k-points): 8.5 min on 16 vCPUs (Intel Xeon).", "r²SCAN DFPT permittivity and Born charges with their ground state (34 atoms, 24 k-points, further k-points of its own for the field's response): 26 s on 16 vCPUs (Intel Xeon).", "Together these used 2.4 vCPU-hours."]}}